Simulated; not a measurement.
{"material": "amorphous Al₁O₁.₀₉N₀.₂₇ on Si", "family": "amorphous insulators on silicon, germanium and other cubic channels", "design": {"channel": "Si", "host": "Al", "guest": null, "share": 0.1, "nitrogen": 0.2}, "what": "one periodic stack of amorphous Al₁O₁.₀₉N₀.₂₇ and Si(001), with two interfaces", "formula": "Al59N19O76Si88", "method": "A stack is periodic, with two abrupt interfaces on Si(001), and has no native oxide, interlayer, hydrogen or fixed charge. The insulator has just enough extra anions to take the electrons of the faces' cut bonds. The insulator was melted and quenched between the faces by the learned potential PET-MAD, with every mass set to 25 u, under restraints that keep the channel whole, its back bonds free of anions, the anions apart and the film unpolarised. Then r²SCAN relaxed it for up to about eight steps at one k-point, with the channel's inner planes held, and lined up the two sides by the potentials at their atoms. The insulator's edges are medians over 6 cells of the glass alone, which PET-MAD quenched and r²SCAN relaxed. They are from PBE0 with 1/ε∞ of exact exchange, in one snapshot of PET-MAD's zero-point and 300 K vibrations. The channel's edges are HSE06's at r²SCAN's lattice, with the valence edge raised as spin–orbit coupling raises r²SCAN's. The code is our DFT code, but for the channel's lattice and spin–orbit shift and the glass's ε∞, which are VASP's.", "check_against_measurements": {"summary": "This method failed its check, against internal photoemission from one group on 12 channels and photoemission from seven groups on silicon. Between channels, a change in the insulator's conduction edge over the channel's valence edge was 0.68 eV off (root mean square), where 0.5 was allowed and predicting no change gives 0.70. A change of insulator was 0.69 eV off for electrons, against 0.64, and 0.87 for holes, against 0.92. Without silica, both were about twice as far off as predicting no change. Against internal photoemission, the conduction edges of insulators other than silica lay 0.5 eV too low on silicon, on average, and 0.5 eV too high on germanium. Barriers for holes were 0.7 eV too high on average, and Al₂O₃'s and HfO₂'s on silicon 0.9 to 2.3 eV too high. Nine of the alloy channels weren't compared, SiGe among them. The channel's gap, which the barrier for electrons subtracts, is unchecked, as are the density, the permittivity and the bonds.", "properties": {}}, "caveats": ["The potential feels no long-range field, and it sets where the ions near the interface end up, and so the interface's dipole. Melting eight pairs again in r²SCAN moved their mean barriers by up to 0.7 eV, and the standard errors leave that out.", "A stack has a gap if r²SCAN gives it over 0.3 eV at its one k-point. The others are averaged in, and the mean is unsound if they are the majority.", "By our own rule, a cell is partly crystallised if its cations' strongest Bragg peak is over half a perfect crystal's. Glassy ones have 0.15 to 0.4 of it, and some lie between.", "The hybrid's gaps of these glasses can miss those of real films by about 2 eV either way. Silica's is 9.9 eV against a measured 8.9 (Afanas'ev and Stesmans, 2000)."], "why_null": "On silicon, melts by this potential put the conduction edges of Al₂O₃, AlN and ZrO₂ 0.9 to 1.7 eV below those from internal photoemission, so such melts' barriers are left null where the cations are mostly Al or mostly Zr.", "against_photoemission": "This very pair wasn't compared. In the check's Al₂O₃ on Si, the insulator's conduction edge over the channel's valence edge is 1.37 eV below the median of 4 series of measurements (whose values span 0.6 eV), and the barrier for holes is 1.87 eV above the median of 6 series of measurements (whose values span 1.0 eV). Nitrogen moves the valence edge, and this design may miss by another amount.", "this_stack": {"electron_barrier_ev": null, "hole_barrier_ev": null, "r2scan_gap_at_one_k_point_ev": 1.232}, "mean_of_all_stacks": {"electron_barrier_ev": null, "hole_barrier_ev": null, "percent_with_a_gap": 70.0}, "partly_crystallised": false, "strongest_bragg_peak_of_the_cations": 0.221, "mean_atom_of_the_channel_faces": {"bonds_to_insulator_anions": 2.0, "bonds_to_insulator_cations": 0.062, "bonds_along_the_face": 0.0, "share_with_under_four_bonds": 0.0}, "largest_force_left_ev_angstrom": 0.071, "quench_ps": 14.1, "structure_from_learned_potential": {"lattice_angstrom": [[10.88, 0.0, 0.0], [0.0, 10.88, 0.0], [0.0, 0.0, 30.754]], "sites_fractional": [["Si", 0.0316, 0.0284, 0.4424], ["Si", 0.2352, 0.2377, 0.4382], ["Si", 0.99, 0.4829, 0.4369], ["Si", 0.2776, 0.7781, 0.4412], ["Si", 0.4902, 0.9854, 0.4424], ["Si", 0.7698, 0.2938, 0.4519], ["Si", 0.5281, 0.5362, 0.4414], ["Si", 0.7325, 0.7497, 0.4464], ["Si", 0.125, 0.3727, 0.3935], ["Si", 0.3818, 0.1274, 0.398], ["Si", 0.1281, 0.8794, 0.3984], ["Si", 0.3789, 0.6313, 0.3978], ["Si", 0.6316, 0.3843, 0.4004], ["Si", 0.8686, 0.1325, 0.4056], ["Si", 0.626, 0.8764, 0.3971], ["Si", 0.8752, 0.6354, 0.4009], ["Si", 0.9945, 0.245, 0.3541], ["Si", 0.2547, 0.0034, 0.3536], ["Si", 0.0014, 0.7527, 0.355], ["Si", 0.2528, 0.5034, 0.3539], ["Si", 0.5059, 0.2557, 0.3554], ["Si", 0.7533, 0.0052, 0.3563], ["Si", 0.502, 0.7535, 0.3526], ["Si", 0.7545, 0.5064, 0.3547], ["Si", 0.125, 0.125, 0.3095], ["Si", 0.375, 0.375, 0.3095], ["Si", 0.125, 0.625, 0.3095], ["Si", 0.375, 0.875, 0.3095], ["Si", 0.625, 0.125, 0.3095], ["Si", 0.875, 0.375, 0.3095], ["Si", 0.625, 0.625, 0.3095], ["Si", 0.875, 0.875, 0.3095], ["Si", 0.0, 0.0, 0.2653], ["Si", 0.25, 0.25, 0.2653], ["Si", 0.0, 0.5, 0.2653], ["Si", 0.25, 0.75, 0.2653], ["Si", 0.5, 0.0, 0.2653], ["Si", 0.75, 0.25, 0.2653], ["Si", 0.5, 0.5, 0.2653], ["Si", 0.75, 0.75, 0.2653], ["Si", 0.125, 0.375, 0.2211], ["Si", 0.375, 0.125, 0.2211], ["Si", 0.125, 0.875, 0.2211], ["Si", 0.375, 0.625, 0.2211], ["Si", 0.625, 0.375, 0.2211], ["Si", 0.875, 0.125, 0.2211], ["Si", 0.625, 0.875, 0.2211], ["Si", 0.875, 0.625, 0.2211], ["Si", 0.0, 0.25, 0.1769], ["Si", 0.25, 0.0, 0.1769], ["Si", 0.0, 0.75, 0.1769], ["Si", 0.25, 0.5, 0.1769], ["Si", 0.5, 0.25, 0.1769], ["Si", 0.75, 0.0, 0.1769], ["Si", 0.5, 0.75, 0.1769], ["Si", 0.75, 0.5, 0.1769], ["Si", 0.125, 0.125, 0.1327], ["Si", 0.375, 0.375, 0.1327], ["Si", 0.125, 0.625, 0.1327], ["Si", 0.375, 0.875, 0.1327], ["Si", 0.625, 0.125, 0.1327], ["Si", 0.875, 0.375, 0.1327], ["Si", 0.625, 0.625, 0.1327], ["Si", 0.875, 0.875, 0.1327], ["Si", 0.9992, 0.9988, 0.0861], ["Si", 0.2459, 0.2496, 0.0907], ["Si", 0.9967, 0.503, 0.0864], ["Si", 0.2435, 0.7545, 0.0855], ["Si", 0.4976, 0.0008, 0.0881], ["Si", 0.7508, 0.2487, 0.0863], ["Si", 0.4986, 0.5023, 0.0895], ["Si", 0.7538, 0.7496, 0.0876], ["Si", 0.1183, 0.3655, 0.0459], ["Si", 0.366, 0.1253, 0.0461], ["Si", 0.1147, 0.8747, 0.0367], ["Si", 0.3703, 0.6222, 0.0446], ["Si", 0.6255, 0.3818, 0.0447], ["Si", 0.8732, 0.1206, 0.0398], ["Si", 0.6221, 0.8731, 0.0452], ["Si", 0.8792, 0.6323, 0.0394], ["Si", 0.0207, 0.2268, 0.9964], ["Si", 0.2296, 0.0249, 0.9967], ["Si", 0.9661, 0.7763, 0.9856], ["Si", 0.2599, 0.4725, 0.0043], ["Si", 0.4692, 0.2775, 0.0075], ["Si", 0.7574, 0.9747, 0.9978], ["Si", 0.52, 0.7249, 0.003], ["Si", 0.7298, 0.5254, 0.9988], ["Al", 0.57, 0.1904, 0.6135], ["Al", 0.8049, 0.733, 0.6672], ["O", 0.6968, 0.024, 0.9476], ["O", 0.7589, 0.5602, 0.8182], ["O", 0.2476, 0.4577, 0.6449], ["O", 0.9624, 0.2834, 0.9527], ["Al", 0.9031, 0.0377, 0.834], ["N", 0.4189, 0.2174, 0.6436], ["O", 0.0232, 0.225, 0.726], ["Al", 0.5137, 0.7947, 0.7881], ["O", 0.8309, 0.4715, 0.5858], ["N", 0.1493, 0.3468, 0.8011], ["O", 0.1459, 0.1604, 0.6379], ["O", 0.8591, 0.7046, 0.8655], ["O", 0.2659, 0.1597, 0.8759], ["O", 0.5123, 0.1456, 0.5625], ["Al", 0.747, 0.2705, 0.8522], ["Al", 0.4736, 0.5032, 0.5398], ["N", 0.8414, 0.3274, 0.7629], ["O", 0.2764, 0.3471, 0.7157], ["Al", 0.368, 0.3599, 0.6671], ["Al", 0.4138, 0.2447, 0.8568], ["O", 0.2955, 0.9777, 0.6404], ["Al", 0.4282, 0.527, 0.8341], ["N", 0.842, 0.8655, 0.97], ["O", 0.7249, 0.2506, 0.9088], ["O", 0.2871, 0.5867, 0.7238], ["O", 0.7779, 0.0291, 0.7362], ["Al", 0.7176, 0.4406, 0.7827], ["Al", 0.4588, 0.5436, 0.735], ["Al", 0.0018, 0.2714, 0.7818], ["N", 0.7692, 0.8309, 0.492], ["O", 0.4633, 0.4875, 0.4849], ["Al", 0.6442, 0.1377, 0.525], ["Al", 0.6474, 0.4964, 0.6863], ["O", 0.0574, 0.536, 0.878], ["Al", 0.0173, 0.1356, 0.6767], ["Al", 0.1108, 0.6304, 0.5152], ["O", 0.186, 0.0096, 0.7965], ["O", 0.412, 0.641, 0.5612], ["O", 0.6462, 0.3202, 0.8116], ["O", 0.4348, 0.3994, 0.8672], ["O", 0.113, 0.801, 0.8457], ["O", 0.5212, 0.9613, 0.8006], ["O", 0.0117, 0.1557, 0.8236], ["O", 0.437, 0.7676, 0.6394], ["Al", 0.7233, 0.3765, 0.5525], ["O", 0.9134, 0.9467, 0.8831], ["O", 0.5756, 0.173, 0.7423], ["O", 0.0777, 0.5301, 0.4753], ["Al", 0.1867, 0.4785, 0.6993], ["N", 0.9724, 0.9244, 0.5732], ["Al", 0.6438, 0.8825, 0.5305], ["O", 0.8766, 0.7063, 0.6162], ["Al", 0.4467, 0.0874, 0.7728], ["Al", 0.2901, 0.1197, 0.6158], ["Al", 0.3026, 0.3377, 0.7734], ["O", 0.3762, 0.8852, 0.4562], ["Al", 0.0531, 0.2574, 0.6039], ["O", 0.087, 0.9911, 0.699], ["Al", 0.1363, 0.4982, 0.8285], ["Al", 0.7071, 0.7134, 0.8366], ["O", 0.6229, 0.6259, 0.9863], ["O", 0.367, 0.3957, 0.5624], ["N", 0.51, 0.1072, 0.8812], ["Al", 0.9217, 0.3571, 0.7065], ["Al", 0.2342, 0.467, 0.5877], ["N", 0.7157, 0.2759, 0.5035], ["O", 0.2366, 0.728, 0.4922], ["Al", 0.779, 0.9092, 0.9157], ["O", 0.9334, 0.9161, 0.7947], ["Al", 0.1334, 0.6104, 0.9232], ["Al", 0.7213, 0.1836, 0.7704], ["O", 0.4855, 0.7193, 0.7312], ["O", 0.6629, 0.753, 0.5725], ["O", 0.5336, 0.6667, 0.8292], ["Al", 0.5586, 0.7532, 0.6781], ["Al", 0.9944, 0.6354, 0.7486], ["Al", 0.0854, 0.0354, 0.5472], ["O", 0.1007, 0.7683, 0.6447], ["Al", 0.8655, 0.0489, 0.5889], ["O", 0.4142, 0.4602, 0.7808], ["O", 0.8739, 0.0515, 0.6491], ["O", 0.6242, 0.5065, 0.5593], ["Al", 0.8148, 0.8746, 0.7564], ["Al", 0.0234, 0.7683, 0.592], ["Al", 0.9163, 0.8593, 0.5191], ["Al", 0.2866, 0.738, 0.7431], ["N", 0.9603, 0.2967, 0.6496], ["N", 0.4626, 0.8718, 0.5489], ["Al", 0.2744, 0.2715, 0.5375], ["Al", 0.2747, 0.7542, 0.8494], ["N", 0.2622, 0.1014, 0.5537], ["Al", 0.3542, 0.0385, 0.8961], ["Al", 0.2658, 0.8186, 0.6342], ["O", 0.8853, 0.3904, 0.4569], ["Al", 0.8455, 0.3546, 0.9255], ["O", 0.2727, 0.589, 0.8331], ["O", 0.9917, 0.7217, 0.5332], ["O", 0.7294, 0.0182, 0.5551], ["N", 0.3859, 0.0407, 0.7221], ["O", 0.1609, 0.5877, 0.5658], ["Al", 0.3256, 0.7699, 0.5393], ["Al", 0.7417, 0.0141, 0.6803], ["Al", 0.1932, 0.1559, 0.8224], ["O", 0.9798, 0.1572, 0.5667], ["Al", 0.6101, 0.1508, 0.9271], ["O", 0.4675, 0.7895, 0.9597], ["Al", 0.9873, 0.7961, 0.8843], ["O", 0.6148, 0.0869, 0.6572], ["Al", 0.8181, 0.354, 0.6275], ["O", 0.4858, 0.4607, 0.6836], ["O", 0.255, 0.8245, 0.6968], ["Al", 0.2544, 0.9891, 0.6969], ["N", 0.904, 0.7602, 0.7167], ["O", 0.6285, 0.5172, 0.7427], ["N", 0.7092, 0.2633, 0.5973], ["O", 0.0186, 0.9743, 0.4936], ["O", 0.6289, 0.6412, 0.4571], ["N", 0.3604, 0.203, 0.8014], ["O", 0.8615, 0.3882, 0.8675], ["O", 0.1516, 0.3357, 0.5697], ["N", 0.0317, 0.7368, 0.9375], ["Al", 0.5079, 0.7522, 0.5876], ["Al", 0.0639, 0.8276, 0.697], ["Al", 0.341, 0.8199, 0.9302], ["O", 0.3542, 0.8853, 0.8764], ["O", 0.2876, 0.2921, 0.483], ["O", 0.6911, 0.8575, 0.6791], ["O", 0.7761, 0.408, 0.68], ["N", 0.6673, 0.6337, 0.6542], ["Al", 0.7416, 0.6149, 0.5933], ["O", 0.1144, 0.7609, 0.7541], ["O", 0.5182, 0.205, 0.966], ["O", 0.2959, 0.9752, 0.949], ["Al", 0.4926, 0.1299, 0.6925], ["O", 0.1275, 0.127, 0.9811], ["O", 0.7852, 0.4765, 0.9533], ["Al", 0.902, 0.5468, 0.8493], ["O", 0.2185, 0.8163, 0.5781], ["O", 0.3687, 0.3772, 0.9895], ["Al", 0.6132, 0.0075, 0.8457], ["O", 0.6929, 0.799, 0.7852], ["O", 0.0301, 0.5032, 0.7135], ["O", 0.6753, 0.8693, 0.8717], ["O", 0.0023, 0.5685, 0.8003], ["Al", 0.4213, 0.0303, 0.536], ["O", 0.1323, 0.1348, 0.4536], ["N", 0.7505, 0.1079, 0.8273], ["O", 0.1834, 0.5152, 0.9628], ["N", 0.5471, 0.0329, 0.491], ["O", 0.3426, 0.7858, 0.7938], ["Al", 0.0943, 0.8837, 0.7964], ["O", 0.2661, 0.6957, 0.9065]]}, "structure_after_r2scan": {"lattice_angstrom": [[10.88, 0.0, 0.0], [0.0, 10.88, 0.0], [0.0, 0.0, 30.754]], "sites_fractional": [["Si", 0.033, 0.0269, 0.4418], ["Si", 0.2355, 0.2354, 0.4381], ["Si", 0.9905, 0.4796, 0.4369], ["Si", 0.2781, 0.7775, 0.4409], ["Si", 0.4914, 0.9823, 0.4421], ["Si", 0.771, 0.2917, 0.4515], ["Si", 0.5285, 0.5346, 0.4412], ["Si", 0.7329, 0.7457, 0.4459], ["Si", 0.1256, 0.3709, 0.3936], ["Si", 0.3833, 0.1265, 0.3988], ["Si", 0.1281, 0.8778, 0.3983], ["Si", 0.3786, 0.6296, 0.3981], ["Si", 0.6321, 0.3828, 0.4008], ["Si", 0.8688, 0.1305, 0.4061], ["Si", 0.6266, 0.8736, 0.3973], ["Si", 0.8768, 0.6331, 0.4014], ["Si", 0.9945, 0.244, 0.3541], ["Si", 0.2554, 0.0032, 0.3537], ["Si", 0.0009, 0.7513, 0.3547], ["Si", 0.2522, 0.5025, 0.3537], ["Si", 0.5061, 0.2553, 0.3552], ["Si", 0.7527, 0.0042, 0.356], ["Si", 0.5011, 0.7524, 0.3525], ["Si", 0.7544, 0.5055, 0.3547], ["Si", 0.125, 0.125, 0.3095], ["Si", 0.375, 0.375, 0.3095], ["Si", 0.125, 0.625, 0.3095], ["Si", 0.375, 0.875, 0.3095], ["Si", 0.625, 0.125, 0.3095], ["Si", 0.875, 0.375, 0.3095], ["Si", 0.625, 0.625, 0.3095], ["Si", 0.875, 0.875, 0.3095], ["Si", 0.0, 0.0, 0.2653], ["Si", 0.25, 0.25, 0.2653], ["Si", 0.0, 0.5, 0.2653], ["Si", 0.25, 0.75, 0.2653], ["Si", 0.5, 0.0, 0.2653], ["Si", 0.75, 0.25, 0.2653], ["Si", 0.5, 0.5, 0.2653], ["Si", 0.75, 0.75, 0.2653], ["Si", 0.125, 0.375, 0.2211], ["Si", 0.375, 0.125, 0.2211], ["Si", 0.125, 0.875, 0.2211], ["Si", 0.375, 0.625, 0.2211], ["Si", 0.625, 0.375, 0.2211], ["Si", 0.875, 0.125, 0.2211], ["Si", 0.625, 0.875, 0.2211], ["Si", 0.875, 0.625, 0.2211], ["Si", 0.0, 0.25, 0.1769], ["Si", 0.25, 0.0, 0.1769], ["Si", 0.0, 0.75, 0.1769], ["Si", 0.25, 0.5, 0.1769], ["Si", 0.5, 0.25, 0.1769], ["Si", 0.75, 0.0, 0.1769], ["Si", 0.5, 0.75, 0.1769], ["Si", 0.75, 0.5, 0.1769], ["Si", 0.125, 0.125, 0.1327], ["Si", 0.375, 0.375, 0.1327], ["Si", 0.125, 0.625, 0.1327], ["Si", 0.375, 0.875, 0.1327], ["Si", 0.625, 0.125, 0.1327], ["Si", 0.875, 0.375, 0.1327], ["Si", 0.625, 0.625, 0.1327], ["Si", 0.875, 0.875, 0.1327], ["Si", 0.0006, 0.9975, 0.0862], ["Si", 0.2468, 0.2478, 0.0906], ["Si", 0.9977, 0.5013, 0.0868], ["Si", 0.2453, 0.7527, 0.0858], ["Si", 0.4989, 0.9992, 0.0885], ["Si", 0.7517, 0.2476, 0.0867], ["Si", 0.4998, 0.5006, 0.0896], ["Si", 0.7548, 0.7487, 0.0876], ["Si", 0.1184, 0.3639, 0.0462], ["Si", 0.3679, 0.1223, 0.0464], ["Si", 0.1167, 0.8716, 0.0367], ["Si", 0.3706, 0.6198, 0.0449], ["Si", 0.626, 0.3783, 0.045], ["Si", 0.8734, 0.1189, 0.04], ["Si", 0.6218, 0.8714, 0.0451], ["Si", 0.8799, 0.629, 0.0393], ["Si", 0.0221, 0.2239, 0.9973], ["Si", 0.2306, 0.0233, 0.9977], ["Si", 0.9695, 0.771, 0.9864], ["Si", 0.2622, 0.4683, 0.0051], ["Si", 0.4706, 0.2739, 0.008], ["Si", 0.7604, 0.9698, 0.9986], ["Si", 0.5208, 0.7214, 0.0036], ["Si", 0.7293, 0.5219, 0.9997], ["Al", 0.573, 0.1846, 0.6134], ["Al", 0.8087, 0.7263, 0.6672], ["O", 0.6991, 0.0185, 0.9483], ["O", 0.7651, 0.5545, 0.8172], ["O", 0.2512, 0.4509, 0.6449], ["O", 0.9628, 0.2789, 0.9533], ["Al", 0.9063, 0.0304, 0.8343], ["N", 0.422, 0.2085, 0.6439], ["O", 0.0286, 0.2174, 0.7252], ["Al", 0.5183, 0.7869, 0.7885], ["O", 0.8332, 0.4681, 0.5854], ["N", 0.1542, 0.3374, 0.8013], ["O", 0.1496, 0.1531, 0.6374], ["O", 0.8631, 0.6972, 0.8657], ["O", 0.2698, 0.1527, 0.8761], ["O", 0.5151, 0.1387, 0.5626], ["Al", 0.7495, 0.2637, 0.853], ["Al", 0.4747, 0.4987, 0.5394], ["N", 0.8465, 0.3198, 0.762], ["O", 0.2814, 0.3407, 0.7157], ["Al", 0.3719, 0.3523, 0.6666], ["Al", 0.4166, 0.2366, 0.8571], ["O", 0.2995, 0.9703, 0.6403], ["Al", 0.4332, 0.5197, 0.8341], ["N", 0.8462, 0.862, 0.9709], ["O", 0.7266, 0.2441, 0.9092], ["O", 0.2917, 0.5799, 0.724], ["O", 0.7835, 0.0214, 0.7359], ["Al", 0.7238, 0.4339, 0.7822], ["Al", 0.4635, 0.5364, 0.7348], ["Al", 0.0063, 0.263, 0.7812], ["N", 0.7706, 0.8257, 0.4919], ["O", 0.4646, 0.4836, 0.4847], ["Al", 0.6477, 0.1329, 0.5248], ["Al", 0.6514, 0.4888, 0.6857], ["O", 0.0612, 0.5287, 0.8779], ["Al", 0.021, 0.1277, 0.6761], ["Al", 0.113, 0.6247, 0.5149], ["O", 0.1895, 0.003, 0.7964], ["O", 0.4126, 0.6363, 0.5607], ["O", 0.653, 0.3138, 0.8112], ["O", 0.4387, 0.3912, 0.8667], ["O", 0.1159, 0.7943, 0.8456], ["O", 0.525, 0.9529, 0.8012], ["O", 0.0148, 0.1482, 0.8233], ["O", 0.4409, 0.7607, 0.6389], ["Al", 0.7232, 0.374, 0.5522], ["O", 0.9169, 0.9399, 0.8833], ["O", 0.5804, 0.1639, 0.7426], ["O", 0.0796, 0.5242, 0.4755], ["Al", 0.1916, 0.4721, 0.6993], ["N", 0.9771, 0.9164, 0.5727], ["Al", 0.6448, 0.8799, 0.5291], ["O", 0.8805, 0.7006, 0.6165], ["Al", 0.4504, 0.0785, 0.773], ["Al", 0.2938, 0.1116, 0.6154], ["Al", 0.3079, 0.3301, 0.7735], ["O", 0.3758, 0.8851, 0.4572], ["Al", 0.0559, 0.2492, 0.6034], ["O", 0.0904, 0.9835, 0.6985], ["Al", 0.1408, 0.4894, 0.8287], ["Al", 0.712, 0.7066, 0.8366], ["O", 0.6233, 0.6227, 0.9865], ["O", 0.369, 0.391, 0.5629], ["N", 0.513, 0.0999, 0.8814], ["Al", 0.9264, 0.3484, 0.7057], ["Al", 0.2357, 0.4622, 0.5876], ["N", 0.717, 0.2723, 0.5037], ["O", 0.238, 0.7245, 0.4921], ["Al", 0.7829, 0.9035, 0.9167], ["O", 0.9372, 0.9089, 0.7948], ["Al", 0.135, 0.6031, 0.9238], ["Al", 0.7256, 0.1778, 0.7708], ["O", 0.4899, 0.712, 0.731], ["O", 0.666, 0.7495, 0.5729], ["O", 0.5389, 0.659, 0.8292], ["Al", 0.5624, 0.7466, 0.6776], ["Al", 0.9989, 0.6279, 0.7487], ["Al", 0.088, 0.0278, 0.5461], ["O", 0.1052, 0.7602, 0.6443], ["Al", 0.8706, 0.0386, 0.5885], ["O", 0.4186, 0.4536, 0.7807], ["O", 0.8782, 0.043, 0.6488], ["O", 0.6245, 0.5042, 0.5597], ["Al", 0.8197, 0.8675, 0.7563], ["Al", 0.0279, 0.7605, 0.5912], ["Al", 0.9184, 0.8527, 0.5183], ["Al", 0.2914, 0.7312, 0.7432], ["N", 0.9626, 0.288, 0.6491], ["N", 0.4648, 0.8671, 0.5488], ["Al", 0.2764, 0.2666, 0.5373], ["Al", 0.2776, 0.7467, 0.8499], ["N", 0.2645, 0.0955, 0.5535], ["Al", 0.357, 0.0316, 0.8969], ["Al", 0.2695, 0.8117, 0.6337], ["O", 0.8857, 0.3888, 0.4579], ["Al", 0.8454, 0.3501, 0.9264], ["O", 0.2771, 0.581, 0.8332], ["O", 0.9932, 0.7149, 0.5327], ["O", 0.7327, 0.0138, 0.5557], ["N", 0.3905, 0.0317, 0.7222], ["O", 0.1605, 0.5832, 0.5664], ["Al", 0.328, 0.7665, 0.5388], ["Al", 0.7462, 0.0073, 0.68], ["Al", 0.1978, 0.149, 0.8225], ["O", 0.983, 0.1488, 0.5667], ["Al", 0.6116, 0.1448, 0.9281], ["O", 0.4661, 0.7846, 0.9602], ["Al", 0.9909, 0.7893, 0.8848], ["O", 0.6196, 0.0815, 0.6574], ["Al", 0.822, 0.3502, 0.6268], ["O", 0.4897, 0.4531, 0.6834], ["O", 0.2577, 0.8172, 0.6969], ["Al", 0.2582, 0.982, 0.6967], ["N", 0.9086, 0.7523, 0.7168], ["O", 0.6331, 0.5089, 0.7423], ["N", 0.7074, 0.2643, 0.5978], ["O", 0.0206, 0.9692, 0.493], ["O", 0.6289, 0.6388, 0.4581], ["N", 0.3651, 0.1955, 0.8014], ["O", 0.8624, 0.3836, 0.8682], ["O", 0.1538, 0.3303, 0.57], ["N", 0.0341, 0.7301, 0.938], ["Al", 0.5108, 0.7466, 0.5865], ["Al", 0.0691, 0.8196, 0.6966], ["Al", 0.3388, 0.8139, 0.9312], ["O", 0.3552, 0.8786, 0.8773], ["O", 0.2892, 0.2889, 0.4832], ["O", 0.6949, 0.8507, 0.6794], ["O", 0.7821, 0.4032, 0.6798], ["N", 0.6711, 0.6274, 0.6543], ["Al", 0.7439, 0.6112, 0.5932], ["O", 0.1186, 0.7533, 0.7544], ["O", 0.5193, 0.2021, 0.9661], ["O", 0.2956, 0.9711, 0.9496], ["Al", 0.497, 0.1212, 0.6927], ["O", 0.1299, 0.1257, 0.9816], ["O", 0.784, 0.471, 0.9542], ["Al", 0.9062, 0.5399, 0.8495], ["O", 0.2215, 0.8118, 0.5779], ["O", 0.3709, 0.3738, 0.9898], ["Al", 0.6167, 0.9997, 0.8464], ["O", 0.698, 0.7919, 0.7853], ["O", 0.0354, 0.4964, 0.7135], ["O", 0.6801, 0.8625, 0.8722], ["O", 0.0072, 0.5598, 0.8002], ["Al", 0.4244, 0.0252, 0.5352], ["O", 0.1332, 0.1328, 0.4546], ["N", 0.7533, 0.1011, 0.8274], ["O", 0.1857, 0.5083, 0.9632], ["N", 0.5523, 0.0253, 0.4913], ["O", 0.3471, 0.7776, 0.794], ["Al", 0.098, 0.8769, 0.7963], ["O", 0.2674, 0.6886, 0.9066]]}, "definitions": "The barrier for holes is the channel's valence edge less the insulator's, and that for electrons is the insulator's conduction edge less the channel's. By our own rule, the glass's valence edge passes over one filled level for every 20 anions, which in oxides usually puts it 0.2 to 0.7 eV under the highest, and with nitrogen can put it further. Its conduction edge passes over up to as many empty levels that are spread over fewer than ten atoms.", "run_times": ["r²SCAN and HSE06 on the channel's crystal in our DFT code (8 atoms): 26 s on 16 vCPUs (Intel Xeon).", "melt, quench and vibrations of the glass with PET-MAD, 6 runs (130 atoms): 1,934 to 3,005 s each on 4 vCPUs (AMD EPYC).", "r²SCAN relaxation of the glass in our DFT code, 6 runs (130 atoms): 76 to 394 s each on 16 vCPUs (AMD EPYC, Intel Xeon).", "levels of the glass in our DFT code, once with HSE06 and twice with dielectric-dependent PBE0, 6 runs (130 atoms): 138 to 437 s each on 16 vCPUs (AMD EPYC, Intel Xeon).", "melt and quench of the insulator on the channel with PET-MAD, 10 runs (242 atoms): 604 to 11,287 s each on 16 vCPUs (AMD EPYC, Intel Xeon).", "r²SCAN relaxation of the stack in our DFT code, 10 runs (242 atoms): 94 to 238 s each on 16 vCPUs (AMD EPYC, Intel Xeon)."]}